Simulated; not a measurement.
{"formula": "AgZn2GaS4", "space_group": "I-42m", "property": "Raman spectrum", "method": {"name": "harmonic modes at Γ, from force constants, Born charges and Raman tensors by perturbation theory in r²SCAN, with Placzek's formula for a powder's areas at 532 nm and 300 K, off resonance", "program": "The DFT code, with our own scripts for the modes, their symmetries and their areas", "known_error": "In our tests on 40 insulators, half of 110 measured Raman lines were met within 1.4%, and nine in ten within 7%; the line of largest area was the one that is measured strongest in 8 of 10 crystals (whose spectra we took from memory), and no efficiency was set against a measured one."}, "notes": ["Strongest means of largest area. Widths aren't calculated, and a narrow line may stand taller.", "Only a few kinds of bond are examined in naming a mode's motion, so it may also stretch others.", "The remaining notes are on the crystal's structure and ground state.", "r²SCAN puts Cu's and Ag's filled d levels too high, so such a compound's gap is typically 0.6 to 1.1 eV too narrow, and can close."], "caution": "Some of these results are doubtful; see the notes after them.", "structure": {"cell": {"a": 5.553, "c": 10.637}, "sites": [["Ag", "2a", 0, 0, 0], ["Zn", "4d", 0, 0.5, 0.25], ["Ga", "2b", 0, 0, 0.5], ["S", "8i", 0.2313, 0.2313, 0.3702]], "relaxed_in": "r²SCAN", "starting_structure": "a calculated one, made by putting other elements into a structure from the Materials Project or the Crystallography Open Database and relaxing it with the learned potential PET-OMat"}, "values": {"lines_allowed_by_symmetry": 14, "strongest_line_cm-1": 347, "strongest_line_percent_of_area": 32, "strongest_line_efficiency_1e-9_per_cm_per_sr": 440, "total_efficiency_1e-9_per_cm_per_sr": 1400, "lines": [{"frequency_cm-1": 58, "symmetry": "E", "area_percent_of_strongest": 17, "kinetic_energy_and_motion": "Ag 54%, Zn 31%, S 15%"}, {"frequency_cm-1": 71, "symmetry": "B2", "area_percent_of_strongest": 22, "kinetic_energy_and_motion": "Ag 67%, Ga 18%"}, {"frequency_cm-1": 95, "symmetry": "B1", "area_percent_of_strongest": 2, "kinetic_energy_and_motion": "Zn 91%"}, {"frequency_cm-1": 116, "symmetry": "E", "area_percent_of_strongest": 3, "kinetic_energy_and_motion": "Zn 47%, Ga 37%"}, {"frequency_cm-1": 168, "symmetry": "E", "area_percent_of_strongest": 16, "kinetic_energy_and_motion": "Zn 55%, Ag 16%"}, {"frequency_cm-1": 200, "symmetry": "B2", "area_percent_of_strongest": 4, "kinetic_energy_and_motion": "Ga 43%, Zn 42%"}, {"frequency_cm-1": 239, "symmetry": "B2", "area_percent_of_strongest": 22, "kinetic_energy_and_motion": "S 73%, Zn 21%; stretches Zn–S"}, {"frequency_cm-1": 263, "symmetry": "E", "area_percent_of_strongest": 29, "kinetic_energy_and_motion": "S 72%"}, {"frequency_cm-1": 276, "symmetry": "A1", "area_percent_of_strongest": 82, "kinetic_energy_and_motion": "S 100%"}, {"frequency_cm-1": 287, "symmetry": "E", "area_percent_of_strongest": 6, "kinetic_energy_and_motion": "S 74%, Zn 21%; stretches Zn–S"}, {"frequency_cm-1": 316, "symmetry": "B1", "area_percent_of_strongest": 1, "kinetic_energy_and_motion": "S 91%; stretches Zn–S"}, {"frequency_cm-1": 347, "symmetry": "A1", "area_percent_of_strongest": 100, "kinetic_energy_and_motion": "S 100%; stretches Ga–S"}, {"frequency_cm-1": 348, "symmetry": "E", "area_percent_of_strongest": 5, "kinetic_energy_and_motion": "S 81%, Ga 18%; stretches Ga–S"}, {"frequency_cm-1": 361, "symmetry": "B2", "area_percent_of_strongest": 2, "kinetic_energy_and_motion": "S 79%, Ga 21%; stretches Ga–S"}], "optical_modes_by_where_symmetry_allows_them": {"Raman": "2A1 + 2B1", "Raman and infrared": "4B2 + 6E", "neither Raman nor infrared": "A2"}, "mean_electronic_permittivity": 5.85}, "ground_state": {"method": "r²SCAN", "program": "dft", "energy_above_hull_meV_per_atom": 10, "magnetic_order": "none"}, "notes_on_the_results": {"notes": ["The line at 276 cm⁻¹ is 82% as strong as the strongest, so a small error could make them change places.", "In the vibration at 347 cm⁻¹, with the largest move of an atom taken as 0.1 Å, the first-order changes of length include +0.10 Å for Ga–S (2.28 Å long), −0.04 Å for Zn–S (2.35 Å long) and −0.02 Å for Ag–S (2.52 Å long).", "With a least direct gap of only 2.04 eV in r²SCAN, the Raman strengths are rough, and in our test a gap of 1.2 eV gave ZnO the wrong strongest line. They grow fast as a gap narrows, so any error in the gap shows in them, and a laser of 2.33 eV that is near the real gap, or above it, gives other strengths, by resonance.", "Polar modes are given at their transverse frequencies, with only the Raman area that is scattered within about 15 cm⁻¹ of those. Their longitudinal and oblique waves scatter at other frequencies, up to 387 cm⁻¹, and are left out of the lines, the total and the shares.", "A separate calculation of its harmonic spectrum, by frozen waves, found no imaginary mode at its own wavevectors."]}, "run_times": {"this_property": ["r²SCAN DFPT Γ-point phonons, permittivity and Born charges with their ground state (8 atoms, 5×5×5 k-mesh, further k-points of its own for the field's response): 24 s on 16 vCPUs (AMD EPYC).", "r²SCAN DFPT Raman tensors and χ⁽²⁾ with their ground state (8 atoms, 4×4×4 k-mesh, 7×7×7 k-mesh for the density and further k-points of its own for the field's response): 57 s on 16 vCPUs (AMD EPYC).", "Together these used 22 vCPU-minutes."]}}